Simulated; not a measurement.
{"formula": "ZrCrCo", "space_group": "Amm2", "property": "a calculation that gave no result", "of": {"calculation": "magnetocrystalline anisotropy", "settings": {"functional": "r2SCAN", "self-consistent": false}}, "method": {"name": "magnetocrystalline anisotropy, for the crystal as relaxed in r²SCAN", "program": "dft"}, "notes": ["The remaining notes are on the crystal's structure and ground state.", "r²SCAN puts the magnetic metals Cr, Fe and Co too low in energy beside many of their compounds, so one that has been made can seem unstable, most of all where that element is among its competing phases.", "r²SCAN can give a metal moments that are too large, or that the real one lacks, and can choose the wrong order."], "caution": "The crystal's structure or ground state is in some doubt; see the notes after the results.", "structure": {"cell": {"a": 8.222, "b": 4.914, "c": 8.879}, "sites": [["Zr", "4c", 0.1908, 0, 0], ["Zr", "4c", 0.3183, 0, 0.331], ["Cr", "4c", 0.2598, 0, 0.6638], ["Cr", "4d", 0, 0.2455, 0.251], ["Co", "2a", 0, 0, 0.4964], ["Co", "2b", 0.5, 0, 0.8323], ["Co", "4e", 0.5, 0.2577, 0.578]], "relaxed_in": "r²SCAN", "starting_structure": "a calculated one from the Materials Project"}, "ground_state": {"method": "r²SCAN", "program": "dft", "energy_above_hull_meV_per_atom": 182, "magnetic_order": "ferrimagnetic", "kind_of_order_is_decided_in_this_method": false}, "notes_on_the_results": {"notes": ["The anisotropy is not settled, since the spins' response to spin–orbit coupling comes out unstable. An unstable response may be the method's fault, or the calculated collinear order may be no minimum.", "The remaining notes are on the crystal's structure and ground state.", "The magnetic order is undecided, since the lowest states are too close to rank with confidence.", "In its magnetic order, a distortion strains the crystal by up to 0.4% and shifts atoms by up to 0.06 Å, which is averaged out in the structure that is given."]}, "run_times": {"this_calculation": ["r²SCAN single point with force-theorem magnetic anisotropy, stopped by an error, 3 runs (12 atoms, 256 k-points, spin-polarised): 4.3 to 9.0 min each on 16 vCPUs (Intel Xeon), summing to 18 min."]}}